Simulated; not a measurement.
{"material": "amorphous Ga₇₅Ge₂₅ oxide", "nominal_atomic_percent": {"Ga": 28.57, "Ge": 9.52, "O": 61.9}, "how_its_cells_were_made": "The learned potential PET-MAD-S 1.6 cooled 6 melts of about 98 atoms (starting temperature 3200 to 3800 K) at 71 to 83 K/ps, with its pressure corrected to DFT's, to 45% of their starting temperature, and then to 300 K in a few ps. VASP, in r²SCAN+rVV10 without spin, then relaxed each glass's atoms and volume at 0 K. Springs kept the hot anions from pairing. So fast a quench leaves more disorder than a real glass has, and the composition may really crystallise or unmix.", "cell": "Number 2 of 6. One cell's values scatter about the glass's.", "atoms_in_the_cell": {"Ga": 28, "Ge": 10, "O": 62}, "structure": {"method": "A learned potential's quench, last relaxed in r²SCAN+rVV10 by our DFT code.", "cubic_cell_side_angstrom": 10.731, "positions_angstrom": {"Ga": [[1.34, 9.4, 5.03], [8.1, 4.69, 2.89], [4.71, 5.95, 7.97], [4.87, 3.24, 3.63], [1.11, 6.38, 6.72], [6.92, 6.61, 0.73], [0.77, 1.46, 6.89], [6.55, 4.24, 5.75], [6.2, 6.88, 3.66], [6.11, 8.18, 9.21], [4.67, 9.34, 4.53], [1.6, 1.97, 4.2], [3.47, 8.42, 7.18], [0.05, 2.56, 1.75], [2.96, 9.18, 10.56], [6.11, 2.67, 0.96], [8.31, 2.41, 7.64], [10.28, 0.74, 9.55], [4.36, 1.66, 5.96], [5.33, 10.71, 10.2], [9.41, 7.65, 2.9], [7.23, 5.12, 9.0], [9.1, 8.95, 10.51], [0.77, 7.8, 1.04], [0.72, 8.73, 8.24], [8.17, 0.74, 1.48], [3.67, 6.32, 1.5], [0.47, 10.32, 2.13]], "Ge": [[3.31, 6.06, 4.73], [6.63, 10.72, 7.08], [3.81, 4.0, 10.1], [9.07, 3.71, 10.72], [9.98, 4.15, 5.72], [7.9, 9.74, 4.39], [10.04, 6.15, 9.22], [3.58, 0.75, 2.1], [2.95, 1.43, 8.77], [0.86, 5.24, 3.33]], "O": [[1.84, 1.04, 2.49], [1.18, 9.61, 0.49], [2.71, 2.63, 9.98], [0.47, 2.85, 5.59], [5.12, 7.76, 7.59], [1.33, 0.69, 8.58], [6.46, 8.67, 4.29], [6.7, 1.65, 7.57], [3.13, 9.31, 5.63], [7.96, 2.46, 0.73], [1.49, 5.6, 5.0], [9.86, 1.51, 7.83], [6.69, 9.85, 8.6], [8.28, 3.56, 9.02], [4.21, 10.17, 3.01], [4.4, 4.7, 4.74], [5.47, 3.44, 10.15], [6.47, 3.74, 2.57], [0.78, 6.86, 8.5], [5.84, 6.32, 9.62], [5.79, 2.65, 5.21], [10.44, 4.71, 10.07], [6.15, 4.91, 7.4], [7.98, 10.37, 6.03], [10.5, 5.14, 7.02], [5.22, 10.69, 5.96], [4.42, 0.54, 8.69], [4.81, 8.92, 10.3], [8.49, 6.42, 8.49], [10.02, 1.01, 2.37], [7.11, 5.45, 4.49], [9.76, 8.95, 1.66], [9.2, 8.57, 4.43], [1.19, 3.5, 2.96], [1.03, 0.48, 5.34], [8.9, 0.05, 10.66], [7.93, 6.6, 2.45], [9.85, 4.93, 4.14], [9.55, 4.03, 1.81], [3.43, 4.96, 8.69], [2.62, 5.96, 3.01], [5.44, 6.68, 1.9], [0.15, 6.57, 2.39], [7.62, 0.16, 3.15], [2.9, 2.02, 7.07], [2.51, 8.95, 8.66], [10.14, 7.36, 10.55], [8.38, 3.48, 6.08], [0.78, 8.28, 6.4], [7.42, 8.19, 10.64], [4.45, 2.29, 2.05], [1.14, 9.06, 3.29], [2.57, 7.51, 0.65], [4.46, 7.36, 4.36], [10.48, 2.3, 10.66], [3.06, 6.57, 6.57], [10.07, 9.6, 8.93], [3.39, 4.68, 0.88], [3.41, 2.05, 4.42], [3.52, 0.21, 0.42], [7.76, 5.08, 0.16], [6.26, 0.74, 0.8]]}}, "density": {"method": "The volume that VASP's r²SCAN+rVV10 gave after the learned potential's quench.", "known_error": "It was 4% from the measured density (root mean square) in 45 oxide glasses and dense films.", "g_per_cm3": 4.93}, "thermal_conductivity": {"method": "Calculated by the harmonic theory of Allen and Feldman, in r²SCAN+rVV10 without spin, by our plane-wave PAW DFT code. That relaxed the cell's atoms again at its volume, to 0.003 eV/Å, and found its force constants by perturbation theory, at 500 eV and Γ. They were interpolated to 4×4×4 wavevectors, with the long-ranged forces of the Born charges. A mode's diffusivity sums its couplings to the others by the heat flux, and we gave that sum's delta function a Gaussian's standard deviation of 1.1 meV, which is four spacings of the lower half of the modes. The modes have Bose–Einstein statistics, and the structure is frozen at every temperature. Anharmonicity, the long free paths of sound waves, any electrons' heat and a film's interfaces are left out.", "known_error": "It usually reads low, and it failed its check on films. For about 55 bulk oxide glasses at room temperature, it gave a median 0.8 of the measured value, and 0.65 to 1.1 for eight in ten. About a quarter of those were measured as diffusivities, which we multiplied by our own heat capacities. For 19 oxide and nitride films the median was 0.8 too, but that range was 0.5 to 1.6, and it predicted the changes between one laboratory's films no better than assuming none. In–Zn and In–Ga–Zn oxides read 0.45 to 0.75, and no oxide of Hf or Zr could be checked. Other temperatures are nearly unchecked, and the cold values can be much lower still, as Si₃N₄'s was at 100 K.", "at_300_k_w_per_m_k": 0.834, "along_x_y_and_z_at_300_k_w_per_m_k": [0.816, 0.84, 0.846], "by_temperature_w_per_m_k": {"100 K": 0.448, "150 K": 0.606, "200 K": 0.711, "250 K": 0.783, "300 K": 0.834, "400 K": 0.898, "500 K": 0.934, "600 K": 0.955}}, "dielectric_response": {"method": "Perturbation theory in r²SCAN+rVV10 by our DFT code, on a shifted 2×2×2 mesh, with the ions' part from the harmonic modes at Γ. One soft mode can dominate that part in a cell.", "known_error": "These weren't themselves checked against measurements. In 356 oxide cells both constants were a median 2% above those of a method in VASP, whose static constant erred by about 25% against measured oxides. That one was 1.6 to 1.8 times too high for five of nine films with much La or Zr, and only 0.4 to 0.6 of the four highest measured constants, those of Nb₂O₅, SrTa₂O₆, LaLuO₃ and a bismuth borate.", "electronic_dielectric_constant": 3.4, "static_dielectric_constant": 11.0, "mean_born_charges_e": {"Ga": 2.99, "Ge": 3.51, "O": -1.92}}, "run_times": ["r²SCAN+rVV10 relaxation, perturbation theory with a field and Allen–Feldman sums in our DFT code (100 atoms): 552 s on 16 vCPUs (AMD EPYC)."]}